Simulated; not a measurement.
{"property": "how strain changes a hop's barrier", "host": "zinc-blende AlAs", "formula": "AlAs", "defect": "an interstitial B", "symbol": "B_i", "method": "Plane-wave PAW DFT, in a supercell of 256 sites with one k-point away from Γ, Gaussian smearing of 0.01 eV and no symmetry, at 0 K and without vibrations, dispersion or spin–orbit coupling. The starts are the lowest form and the highest saddle of the lowest path for long-range travel that a search with elastic bands had found in r²SCAN, without strain and with an older build. r²SCAN relaxed the atoms to 0.005 eV/Å without strain, and to 0.01 at each strain of the series. The saddle, to twice those forces, came from a minimum-mode search that tested its curvature and order once but not its ends, and was mostly followed by relaxations across that mode and our own Newton steps along it. HSE06 and PBEsol each moved the atoms again, without strain. Each method has its own lattice and elastic constants, and its cutoff's middle is 450 eV in r²SCAN, 390 eV in HSE06 and 390 eV in PBEsol. Each relaxed cell was searched for lower electronic states. A strained one starts from the unstrained structure and magnetic order, so another form may come lower under strain. Dipoles come from the stress less the perfect supercell's, averaged over the defect's own symmetry. Charged formation energies have Kumagai and Oba's correction, with r²SCAN's static permittivity and its slope in the strain. Their dipoles take the band edge's own slope, in place of the program's estimated offset. A barrier is a plain difference of energies.", "known_error": "This kind missed its check against measurements. The main methods missed five measured migration volumes, all small, by 93% of their mean size on average. Only one was in a host with a gap, germanium, where r²SCAN has the right sign but over twice the size. No saddle's anisotropy was checked. A migration volume can depend on the supercell's size, mostly in oxides and Ge. In r²SCAN a larger supercell changed 13 of 77 migration volumes by over 10% and 0.5 Å³, with a median of 19% among those. Ten of them were among the 32 in oxides, and two among the five in Ge.", "definitions": "Strain and stress are positive in tension. The conventional cell's a lies along x and its b in the plane of x and y, and tensors are listed as xx, yy, zz, yz, xz and xy. The elastic dipole is minus the formation energy's slope in the strain, with the atoms' chemical potentials fixed. The relaxation volume is that energy's slope in the pressure, where 1 Å³ is 6.24 meV/GPa. It's the crystal's change of volume at a fixed number of sites. An atom's listed neighbours are only its nearest, and may leave out bonds that are over about a tenth longer. A charged defect's values depend on where its electrons go, and have the Fermi level tied to the valence band's top unless they name the conduction band. Where a strain splits either edge, dipoles and slopes take its mean. The barrier is the saddle's energy over the lowest form's, which needn't lie beside it, and leaves out the defect's formation. The migration dipole is the saddle's less the mean over the lowest form's orientations, and a positive migration volume means that pressure raises the barrier. Under biaxial strain the crystal is a film on the named plane with a free face, and under uniaxial stress a bar along the named direction with free sides, both by linear elasticity. Slopes are for the printed orientation under each equivalent plane or direction. The series takes at each sign the one that lowers the energy most, as if the defect could turn, and does so for the form and the saddle separately, so it gives the easiest copy of this hop, which needn't be enough for long-range travel. The barrier's slopes hold only while a strain splits the lowest form's orientations by less than kT.", "notes": ["Another form lay within 0.15 eV of the lowest, and could fall below it under strain.", "This charge needn't be the stable one at a given Fermi level."], "host_crystal": {"space_group": "F-43m", "a_b_c_Å": {"r²SCAN": [5.679, 5.679, 5.679], "HSE06": [5.683, 5.683, 5.683], "PBEsol": [5.674, 5.674, 5.674]}, "volume_per_atom_Å3": {"r²SCAN": 22.89, "HSE06": 22.94, "PBEsol": 22.84}, "bulk_modulus_GPa": {"r²SCAN": 76, "HSE06": 76, "PBEsol": 72}, "elastic_constants_in_r²SCAN_GPa": {"C11": 116, "C12": 55, "C44": 58}, "band_gap_eV": {"r²SCAN": 1.81, "HSE06": 2.09, "PBEsol": 1.34}, "gap_under_pressure_meV_per_GPa": {"r²SCAN": -19.6, "HSE06": -21.4, "PBEsol": -23.3}}, "lowest_form": {"charge": -1, "net_spin_μB": 0, "structure_in_r²SCAN": {"point_group_within_0.04_Å": "m", "in_words": "One B has 1 As at 1.98 Å and 2 Al at 2.03 to 2.09 Å, and lies 1.04 Å from a site of As, which in the perfect crystal has 4 neighbours at a mean 2.46 Å. One As has 1 B at 1.98 Å and 2 Al at 2.37 Å, and lies 1.05 Å from a site of As, which in the perfect crystal has 4 neighbours at a mean 2.46 Å.", "nearest_atoms_Å": ["As -0.28 -0.91 -0.28", "B 0.28 0.91 0.28", "Al 1.66 1.46 1.66", "Al -1.14 1.51 -1.13", "Al -1.26 -1.77 1.70", "Al 1.70 -1.77 -1.26"]}, "Bader_charges_and_volumes_in_r²SCAN": "B -1.27 e and 21.4 Å³; As -1.42 e and 31.1 Å³; the perfect host's Al +2.11 e and 7.2 Å³; the perfect host's As -2.11 e and 38.6 Å³", "elastic_dipole_eV": {"r²SCAN": [6.9, 10.3, 6.9, -0.1, 0.8, -0.1], "HSE06": [6.5, 10.5, 6.5, -0.5, 0.3, -0.5], "PBEsol": [5.4, 8.2, 5.4, -0.7, 0.5, -0.7]}, "relaxation_volume_Å3": {"r²SCAN": 17.0, "HSE06": 16.6, "PBEsol": 14.1}, "relaxation_volume_with_the_Fermi_level_at_the_conduction_band_Å3": {"r²SCAN": 20.1, "HSE06": 20.0, "PBEsol": 17.8}}, "saddle": {"charge": -1, "net_spin_μB": 0, "structure_in_r²SCAN": {"point_group_within_0.04_Å": "1", "in_words": "One B has 1 As at 1.90 Å and 2 Al at 2.07 to 2.12 Å, and lies 0.82 Å from a site of As, which in the perfect crystal has 4 neighbours at a mean 2.46 Å. One As lies between the sites, with 1 B at 1.90 Å, 1 Al at 2.33 Å and 1 Al at 2.60 Å. The host's other largest moves are Al by 0.66 Å and As by 0.31 Å.", "nearest_atoms_Å": ["As -0.14 0.69 -0.65", "B 0.14 -0.69 0.65", "Al -1.41 -1.83 1.41", "Al 1.30 0.85 1.52", "Al -1.95 1.33 -1.95", "As -0.26 2.71 -3.10"]}, "Bader_charges_and_volumes_in_r²SCAN": "B -1.52 e and 21.6 Å³; As -1.18 e and 29.3 Å³", "elastic_dipole_eV": {"r²SCAN": [4.8, 1.8, 8.2, -7.5, 9.9, 0.5], "HSE06": [4.5, 1.1, 7.9, -7.2, 9.9, 0.2], "PBEsol": [3.1, 0.2, 6.6, -6.6, 9.5, 0.9]}, "relaxation_volume_Å3": {"r²SCAN": 10.4, "HSE06": 9.5, "PBEsol": 7.4}, "relaxation_volume_with_the_Fermi_level_at_the_conduction_band_Å3": {"r²SCAN": 13.6, "HSE06": 12.9, "PBEsol": 11.1}}, "hop": {"largest_moves_between_its_ends": "As by (-0.8, 0.8, 0.5) Å and B by (0.5, -0.2, -0.6) Å", "barrier_eV": {"r²SCAN": 0.44, "HSE06": 0.4, "PBEsol": 0.23}, "migration_dipole_eV": {"r²SCAN": [-3.2, -6.2, 0.2, -7.5, 9.9, 0.5], "HSE06": [-3.4, -6.7, 0.0, -7.2, 9.9, 0.2], "PBEsol": [-3.2, -6.1, 0.2, -6.6, 9.5, 0.9]}, "migration_volume_Å3": {"r²SCAN": -6.6, "HSE06": -7.1, "PBEsol": -6.7}, "slopes_of_the_barrier": {"meV_per_%_of_biaxial_strain": {"(0 0 1)": {"r²SCAN": 96, "HSE06": 101, "PBEsol": 96}, "(0 1 0)": {"r²SCAN": -29, "HSE06": -30, "PBEsol": -31}, "(1 0 0)": {"r²SCAN": 30, "HSE06": 35, "PBEsol": 26}}, "meV_per_%_of_strain_under_uniaxial_stress": {"[1 1 0]": {"r²SCAN": 43, "HSE06": 48, "PBEsol": 38}, "[1 -1 0]": {"r²SCAN": 52, "HSE06": 51, "PBEsol": 55}, "[1 0 -1]": {"r²SCAN": 86, "HSE06": 86, "PBEsol": 82}, "[0 1 1]": {"r²SCAN": 91, "HSE06": 90, "PBEsol": 80}, "[0 1 -1]": {"r²SCAN": -61, "HSE06": -57, "PBEsol": -54}, "[1 0 1]": {"r²SCAN": -114, "HSE06": -116, "PBEsol": -113}}}, "classical_rates_with_an_assumed_prefactor_of_1e13_per_s": {"at_400_°C": {"log10_of_hops_per_s": {"r²SCAN": 9.7, "HSE06": 10.0, "PBEsol": 11.2}, "factor_at_1_GPa_of_pressure": {"r²SCAN": 2.0, "HSE06": 2.1, "PBEsol": 2.1}, "range_of_the_methods_in_decades": 1.5}}}, "agreement_of_the_methods": "Each of the defect's volumes and slopes has 3 methods. Of the 14 that aren't close to zero, they agree on every sign, and their range is a median 11% of the largest size.", "series_in_r²SCAN": {"hydrostatic_pressure": {"volume_change_%": [-1.5, 0.0, 1.5], "pressure_GPa": [1.17, 0.0, -1.1], "lowest_form": {"mean_distance_from_B_to_its_1_nearest_As_Å": [1.977, 1.981, 1.985]}, "saddle": {"mean_distance_from_B_to_its_1_nearest_As_Å": [1.9, 1.901, 1.903]}, "barrier_eV": [0.388, 0.436, 0.481]}, "biaxial_strain_on_(0 0 1)_unless_another_is_named": {"strain_%": [-2.0, -1.0, 0.0, 1.0, 2.0], "stress_GPa": [-2.55, -1.23, 0.0, 1.15, 2.24], "volume_change_per_unit_strain": 1.05, "lowest_form": {"plane": ["(0 1 0)", "(0 1 0)", null, "(0 0 1)", "(0 0 1)"], "mean_distance_from_B_to_its_1_nearest_As_Å": [1.961, 1.97, 1.981, 1.978, 1.972]}, "saddle": {"plane": ["(0 0 1)", "(0 0 1)", null, "(0 1 0)", "(0 1 0)"], "mean_distance_from_B_to_its_1_nearest_As_Å": [1.898, 1.9, 1.901, 1.901, 1.902]}, "barrier_eV": [0.334, 0.385, 0.436, 0.438, 0.458]}, "uniaxial_stress_along_[1 1 0]_unless_another_is_named": {"strain_%": [-1.0, 0.0, 1.0], "stress_GPa": [-1.2, 0.0, 1.15], "volume_change_per_unit_strain": 0.52, "lowest_form": {"direction": ["[1 0 -1]", null, "[1 -1 0]"], "mean_distance_from_B_to_its_1_nearest_As_Å": [1.978, 1.981, 1.975]}, "saddle": {"direction": ["[0 1 1]", null, "[1 0 1]"], "mean_distance_from_B_to_its_1_nearest_As_Å": [1.9, 1.901, 1.901]}, "barrier_eV": [0.376, 0.436, 0.345]}}, "run_times": ["r²SCAN relaxation and search for lower states of the perfect supercell, in the DFT code (256 atoms): 180 s on 32 vCPUs (AMD EPYC).", "r²SCAN relaxation and search for lower states, in the DFT code (257 atoms): 704 s on 32 vCPUs (AMD EPYC 9755).", "r²SCAN relaxations and searches for lower states under strain of the perfect supercell, in the DFT code, 7 runs (256 atoms): 357 to 1,077 s each on 32 vCPUs (AMD EPYC, AMD EPYC 9755).", "r²SCAN relaxations and searches for lower states under strain, in the DFT code (257 atoms): 4,765 s on 32 vCPUs (Intel Xeon 6975P-C).", "r²SCAN saddle search and search for lower states, in the DFT code (257 atoms): 3,337 s on 32 vCPUs (Intel Xeon 6975P-C).", "r²SCAN saddle searches and searches for lower states under strain, in the DFT code (257 atoms): 9,591 s on 32 vCPUs (AMD EPYC 9755).", "HSE06 relaxation and search for lower states of the perfect supercell, in the DFT code (256 atoms): 62 s on one H200.", "HSE06 relaxation and search for lower states, in the DFT code (257 atoms): 79 s on one H100.", "HSE06 saddle search and search for lower states, in the DFT code (257 atoms): 106 s on one H100.", "PBEsol relaxation and search for lower states of the perfect supercell, in the DFT code (256 atoms): 256 s on 16 vCPUs (AMD EPYC).", "PBEsol relaxation and search for lower states, in the DFT code (257 atoms): 649 s on 16 vCPUs (Intel Xeon Platinum 8488C).", "PBEsol saddle search and search for lower states, in the DFT code (257 atoms): 1,079 s on 16 vCPUs (AMD EPYC 9755)."]}